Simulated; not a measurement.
{"step": "SiH3SiH2SiH2* → SiH3SiH2* + SiH2*", "face": "MnP-type RhSi(011)", "about": "Part of a network of reactions for the thermal atomic layer deposition of RhSi on itself. The slab was cut from the crystal at rev-vdW-DF2's lattice (a = 5.570, b = 3.107, c = 6.393 Å), and is 7.0 Å thick, with its lowest 50% of atoms held and Si outermost. In rev-vdW-DF2 it had the lowest surface energy of 38 endings of 9 low-index faces that aren't polar, each in its smallest cell, at chemical potentials midway between those of the film's equilibria with its two neighbouring solids. In rev-vdW-DF2's tests of this slab with Cl, CO and an adatom, a finer k-mesh than the energies' moved an energy of adsorption by up to 0.02 eV (1.2%), and more held layers by 0.05 eV (3.8%), where the percentages are of those energies' mean size. The film is taken to be this form of the crystal, though it may grow in another, or be amorphous.", "method": "Plane-wave PAW DFT in our DFT code. rev-vdW-DF2 made the structures and vibrations, from starts that learned potentials proposed, and r²SCAN+rVV10, optB88-vdW and RPBE are single points on those structures. optB88-vdW is close kin to rev-vdW-DF2, so their agreement shows little, and RPBE has no dispersion, so it binds large fragments too weakly. A star marks what is adsorbed. Each fragment is alone in its cell on a clean face, where a film that grows is crowded and rough. Energies are electronic, with no zero-point energy unless they say so. The slab is Rh48Si48, with its lowest 48 atoms held, in a cell of 1.58 nm² by 25 Å, with a dipole correction. Its k-mesh is 2×2 shifted for structures and 2×2 shifted for energies, which are extrapolated from a Gaussian smearing of 0.2 eV. Each energy had a search for lower electronic states. rev-vdW-DF2's also tested for a magnet, and the other methods have spin only where it found one. Wavenumbers are with the slab held still, so by the reduced mass the stretch of a bond to one of its atoms is too low, by up to about half where that atom is much the lighter. Reactants and products are each at their lowest found, and apart, from runs that aren't among those timed here. Atoms count as bonded within 1.22 times the sum of their covalent radii plus 0.1 Å, and hollows of different stacking aren't told apart.", "search": "The learned potential PET-MAD began 18 scans and 40 guesses with the bonds half made, and refined the lowest, which it also tried at 24 other places. Another learned potential climbed from 32 copies of the lowest tops. DFT tried 2 of the lowest paths, and a lower one may exist. Moves between sites and conformers are taken to be faster than the step. One calculator jumped between all these structures, which is the likely cause of any warning on its trajectory's energy.", "known_errors": ["Against 15 barriers of small molecules on Ru, Rh, Ir and NiAl, derived from measurements (three are those of functionals that match molecular beams, one of them RPBE), the mean absolute error was 0.41 eV (46% of the mean size) in rev-vdW-DF2, 0.50 (55%) in r²SCAN+rVV10, 0.35 (39%) in optB88-vdW and 0.16 (18%) in RPBE. On average rev-vdW-DF2 put the 7 from the gas 0.56 eV (77%) too low, the 5 splittings on the surface 0.29 eV (31%) too low and the 3 recombinations 0.28 eV (22%) too high. In rev-vdW-DF2, 29 differences between them of over 0.2 eV (0.87 on average) were 58% off, and 86% had the right sign. So rev-vdW-DF2 missed our pass mark (0.2 eV and 25%, with differences under 50% off and 85% right in sign). RPBE met it. Trends between faces are barely tested. No measured case had a halogen, a precursor or a large ligand, or was on Mo or a silicide.", "A random 162 steps were searched again on PET-MAD alone, about three times as hard and from another seed. In rev-vdW-DF2 its top was over 0.1 eV lower (about 14% of a typical barrier) in 24, and that much higher in 11. Only 10 of the lower ones were converged saddles that lead to the products, and those were at most 0.5 eV lower.", "As a test of the program alone, VASP made r²SCAN+rVV10 single points on the same structures for 1099 steps of smaller fragments without spin. Its barriers differed from our DFT code's by a mean 0.004 eV (0.6% of their mean size), and by at most 0.03."], "outcome": "The top is a saddle that was converged on DFT's forces, with a negative curvature along its mode. DFT relaxations from its two sides gave the structures before and after it. Those could stop at 0.05 eV/Å, so either may be a shelf and no true minimum.", "top_above_the_reactants_eV": {"rev-vdW-DF2": 0.55, "r²SCAN+rVV10": 0.72, "optB88-vdW": 0.47, "RPBE": 0.56, "range": "0.25 eV, 43% of their mean size (0.25 eV without RPBE)"}, "rates": {"about": "By transition-state theory, at kT/h over the highest in free energy of the top and the two sides, with no tunnelling, diffusion or count of equivalent paths. Where two fragments meet, a constant is per site, and is to be multiplied by both coverages. The adsorbate's atoms vibrate harmonically on a rigid slab, with imaginary modes and those under 50 cm⁻¹ raised to that, which understates the entropy of what is loosely bound.", "°C": [200, 300, 400], "forward": {"rev-vdW-DF2_zero_point_change_to_the_top_eV": -0.02, "rev-vdW-DF2_prefactor_over_the_top_at_300_°C_per_s": "1.9e+13", "log10_rate_constant_per_s": {"rev-vdW-DF2": [7.6, 8.6, 9.3], "r²SCAN+rVV10": [5.8, 7.1, 8.1], "optB88-vdW": [8.5, 9.3, 10.0], "RPBE": [7.5, 8.6, 9.3], "range": [2.7, 2.2, 1.9], "range_without_RPBE": [2.7, 2.2, 1.9]}}, "backward": {"rev-vdW-DF2_zero_point_change_to_the_top_eV": -0.06, "rev-vdW-DF2_prefactor_over_the_top_at_300_°C_per_s": "6.9e+12", "log10_rate_constant_per_s": {"rev-vdW-DF2": [0.7, 2.8, 4.4], "r²SCAN+rVV10": [-1.7, 0.9, 2.7], "optB88-vdW": [1.0, 3.1, 4.6], "RPBE": [0.6, 2.7, 4.3], "range": [2.7, 2.2, 1.9], "range_without_RPBE": [2.7, 2.2, 1.9]}}}, "in_rev-vdW-DF2": {"apart": {"SiH3SiH2SiH2*": "Si to 2 Rh (×2); Si to 1 Rh and 1 Si; H to 1 Si; H to 1 Rh", "SiH2*": "Si to 2 Rh", "SiH3SiH2*": "Si to 2 Rh; Si to 1 Rh and 1 Si; H to 1 Si"}, "along_the_path": {"before": {"eV_against_the_top_on_the_structures_mesh": -0.5, "parting_Si1–Si4_Å": 2.85, "bonded": "Si to 2 Rh; Si to 2 Rh and 1 Si (×2); H to 1 Rh"}, "top": {"eV_against_the_top_on_the_structures_mesh": 0.0, "parting_Si1–Si4_Å": 3.53, "bonded": "Si to 3 Rh and 1 Si; Si to 2 Rh and 1 Si; H to 1 Rh"}, "after": {"eV_against_the_top_on_the_structures_mesh": -0.39, "parting_Si1–Si4_Å": 4.02, "bonded": "Si to 2 Rh (×2)"}}, "at_the_top": {"bonds_to_the_slab_Å": {"Si1–Rh(s)": [2.36, 2.45, 2.88], "Si1–Si(s)": [2.83], "Si4–Rh(s)": [2.46, 2.83], "Si4–Si(s)": [2.82], "H9–Rh(s)": [1.91]}, "own_bonds_Å": {"Si1–H2": 1.5, "Si1–H3": 1.58, "Si4–H5": 1.51, "Si4–H6": 1.5, "Si4–Si7": 2.33, "Si7–H8": 1.5, "Si7–H9": 1.55, "Si7–H10": 1.51}, "bader_charge_e": 0.48, "bader_charges_e": {"Si1": 1.58, "Si4": 1.55, "Si7": 1.69}, "work_function_eV": {"clean": 4.84, "with_it": 4.71}, "d_band_centre_of_the_bonded_atoms_when_clean_eV": -2.07, "largest_move_of_a_slab_atom_Å": 0.3, "wavenumbers_cm-1": "8 81 94 116 148 193 241 250 313 381 414 443 460 516 527 574 637 701 755 845 881 921 1014 1611 1762 2043 2051 2061 2071 2082", "structure_Å": "Si1 0.00 0.00 1.15; H2 -0.55 -0.08 2.55; H3 0.87 1.32 1.20; Si4 -0.69 -3.41 1.71; H5 0.43 -3.75 2.67; H6 -1.24 -2.08 2.14; Si7 -2.57 -4.63 2.34; H8 -2.48 -6.12 2.17; H9 -3.76 -4.21 1.43; H10 -3.13 -4.32 3.71; Si(s) 0.92 0.32 -1.51; Rh(s) -1.39 -0.03 -0.75; Rh(s) 0.29 2.42 -0.39; Rh(s) 0.64 -1.89 -0.27; Rh(s) -0.84 -4.46 -0.50; Si(s) 1.47 -4.19 0.06; Rh(s) -3.53 -3.51 -0.34"}}, "doubts": ["Some of these results are doubtful; see the notes after them."], "notes_on_the_results": {"doubts": ["On a rigid slab the saddle has no imaginary mode, so its lowest one is left out of the rates."]}, "run_times": ["a search for a fragment's poses with the learned potential PET-MAD (106 atoms): 856 s on 16 vCPUs (AMD EPYC).", "a search for a step's saddles with the learned potential PET-MAD (106 atoms): 1,227 s on 16 vCPUs (AMD EPYC).", "rev-vdW-DF2 search for a saddle and its ends in our DFT code, with the learned potential PET-MAD choosing the steps, 2 runs (106 atoms): 781 to 1,159 s each on 16 vCPUs (AMD EPYC).", "rev-vdW-DF2 relaxation of a slab in our DFT code (96 atoms): 34 s on 16 vCPUs (AMD EPYC).", "rev-vdW-DF2 single point on a slab in our DFT code, with a search for lower electronic states, 3 runs (96 to 106 atoms): 30 to 320 s each on 16 vCPUs (AMD EPYC, Intel Xeon).", "r²SCAN+rVV10 single point on a slab in our DFT code, with a search for lower electronic states, 2 runs (96 to 106 atoms): 138 to 188 s each on 16 vCPUs (AMD EPYC, Intel Xeon).", "optB88-vdW single point on a slab in our DFT code, with a search for lower electronic states, 2 runs (96 to 106 atoms): 26 to 41 s each on 16 vCPUs (AMD EPYC).", "RPBE single point on a slab in our DFT code, with a search for lower electronic states, 2 runs (96 to 106 atoms): 19 to 22 s each on 16 vCPUs (AMD EPYC).", "searches for saddles and their ends with a learned potential, and not DFT (106 atoms): 17 s on one shared H100.", "rev-vdW-DF2 force constants of an adsorbate by finite differences in our DFT code, 2 runs (106 atoms): 484 to 527 s each on 16 vCPUs (AMD EPYC)."]}